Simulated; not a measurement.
{"material": "amorphous Zn₅₆Mg₂₀Sn₁₆Ga₈ oxide", "family": "amorphous oxide semiconductors", "design": {"base": "Zn", "second": "Sn", "second_percent": 16, "third": "Mg", "third_percent": 20, "fourth": "Ga", "fourth_percent": 8}, "nominal_atomic_percent": {"Ga": 3.64, "Mg": 9.09, "O": 54.55, "Sn": 7.27, "Zn": 25.45}, "method": "One cell of this glass, which learned potentials quenched from the melt and DFT then relaxed. One cell's values scatter about the glass's. Springs kept the hot anions from pairing. So fast a quench leaves more disorder than a real glass has, and the composition may really crystallise or unmix. VASP then calculated the cells in r²SCAN+rVV10 at one k-point, without spin. A cell counts as relaxed if no force is over 0.15 eV/Å. A learned potential proposes how the ions follow a strain or a field, and directions in which it slides are pinned. That can leave one cell's modulus a fifth too high. The moduli are Voigt's averages, an upper bound. Neighbours are counted within 1.32 times the cation's usual distance to its three nearest anions, and their means are over the cations. The mean bond length averages each kind of bond's median. The formation energy is from the elements' crystals and molecules, whose runs had their own cutoff and k-meshes, with no correction. The electrons' responses are plain r²SCAN's. ε∞ is from our DFT code, by perturbation theory on a 3×3×3 mesh, with the cells as VASP had relaxed them. The ions' part of κ is VASP's, with Born charges from a finite field at one k-point. The spectrum is VASP's, of independent electrons on a 3×3×3 mesh, with the empty bands raised by HSE06's shift. Tauc's line is fitted where α is 30,000 to 200,000 per cm, and no gap is given where it ends well below the cells' lowest transitions. The index is at 633 nm, from our DFT code's ε∞, with that spectrum's dispersion.", "check_against_measurements": {"summary": "Against measurements on dense films and bulk glasses of oxides and oxynitrides, this method's mean error, and its root-mean-square error in a change, were: density 1% low and 5% (45 cases); Young's modulus 18% low and 21% (29 cases); index 1% high and 3% (34 cases); dielectric constant κ 3% low and 37% (76 cases); Tauc gap 13% low and 23% (31 cases, and 1 with no value). Over amorphous materials of all sorts, they were 1% high and 2% for 50 bond lengths, and 1% high and 13% for 53 coordination numbers. No formation energy or thermal conductivity was compared. Those cases had ε∞ from VASP's finite field at one k-point, so the index and κ with our DFT code's ε∞ haven't been compared with measurements.", "properties": {"density": {"bar": "met", "least_change_taken_as_resolved": "12%"}, "Young's modulus": {"bar": "missed, with an error in a change of 21% (23% among films), against a bar of 11% and 64% for predicting no change", "least_change_taken_as_resolved": "26%"}, "refractive index": {"bar": "missed, with an error in a change of 4.1% among films, against a bar of 3.5% and 19% for predicting no change", "least_change_taken_as_resolved": "7%"}, "dielectric constant κ": {"bar": "missed, with an error in a change of 37% (45% among films), against a bar of 15% and 90% for predicting no change", "least_change_taken_as_resolved": "57%"}, "mean bond length": {"bar": "missed, with an error in a change of 2.7% among films, against a bar of 2% and 22% for predicting no change", "least_change_taken_as_resolved": "4%"}, "mean coordination number": {"bar": "missed, with an error in a change of 13% (15% among films), against a bar of 10% and 69% for predicting no change", "least_change_taken_as_resolved": "17%"}}}, "atoms_in_the_cell": {"Ga": 4, "Mg": 9, "O": 54, "Sn": 7, "Zn": 25}, "density_g_per_cm3": 5.451, "youngs_modulus_gpa": 124.307, "mean_coordination": 4.556, "mean_bond_length_angstrom": 2.0, "formation_energy_ev_per_atom": -1.911, "static_dielectric_constant": 12.461, "refractive_index": 2.031, "bulk_modulus_gpa": 122.064, "shear_modulus_gpa": 46.723, "electronic_dielectric_constant": 3.946, "hse06_gap_between_levels_at_gamma_ev": 2.824, "failures": [], "structure_from_the_learned_potential": {"cubic_cell_side_angstrom": 10.549, "positions_angstrom": {"Ga": [[6.098, 9.685, 6.806], [8.462, 1.342, 2.21], [3.106, 8.511, 7.074], [9.471, 7.098, 3.081]], "Mg": [[6.545, 4.889, 8.469], [1.034, 6.606, 5.794], [2.521, 0.801, 6.445], [8.577, 9.992, 9.923], [10.166, 4.291, 3.369], [1.588, 6.603, 2.483], [4.476, 6.404, 3.446], [2.955, 0.548, 1.273], [7.148, 4.729, 3.308]], "O": [[6.566, 4.012, 1.429], [2.404, 5.337, 6.283], [6.609, 1.337, 0.047], [10.316, 6.411, 7.263], [4.878, 8.233, 6.579], [8.064, 8.216, 3.122], [3.52, 4.722, 3.653], [6.453, 10.316, 5.129], [5.058, 4.841, 6.892], [0.781, 9.975, 3.613], [9.903, 8.682, 9.103], [0.798, 1.534, 9.279], [10.263, 5.278, 10.236], [5.414, 6.867, 1.795], [6.76, 0.796, 2.603], [3.72, 1.468, 10.252], [1.545, 1.766, 1.844], [10.545, 7.656, 1.637], [3.078, 2.529, 7.081], [4.432, 10.082, 2.236], [3.055, 7.689, 3.229], [1.127, 4.683, 2.047], [3.52, 0.222, 4.891], [7.274, 2.888, 6.918], [5.622, 0.649, 7.802], [2.613, 7.265, 8.324], [5.594, 2.452, 4.92], [2.676, 6.668, 0.726], [3.611, 4.036, 0.811], [10.354, 3.557, 7.011], [7.834, 6.447, 10.394], [8.103, 3.774, 9.295], [2.119, 4.406, 8.997], [8.496, 3.899, 4.508], [0.594, 0.808, 6.183], [0.204, 6.277, 4.07], [9.273, 2.929, 1.573], [9.461, 0.257, 1.033], [7.177, 8.993, 0.253], [9.089, 8.753, 5.811], [4.493, 8.915, 10.153], [1.811, 8.418, 5.794], [8.944, 1.032, 4.028], [8.686, 5.532, 2.355], [5.979, 5.768, 4.455], [1.157, 3.068, 4.228], [4.227, 2.09, 2.411], [2.715, 10.09, 7.977], [5.482, 3.229, 9.067], [7.164, 8.713, 8.004], [7.625, 6.061, 7.144], [5.084, 6.087, 9.234], [1.767, 9.687, 0.391], [8.694, 0.794, 8.516]], "Sn": [[2.539, 3.36, 2.61], [5.164, 2.751, 0.556], [3.476, 5.477, 7.972], [7.175, 2.014, 8.75], [8.862, 7.715, 7.496], [8.427, 4.574, 0.541], [5.106, 0.8, 3.814]], "Zn": [[1.646, 5.053, 0.227], [0.221, 9.569, 5.566], [1.008, 10.118, 9.175], [8.107, 9.712, 4.307], [4.066, 8.286, 1.601], [0.399, 1.295, 4.146], [6.089, 7.858, 9.529], [4.329, 0.008, 9.145], [1.608, 3.582, 6.061], [10.161, 1.709, 7.632], [2.542, 2.464, 9.02], [2.584, 9.284, 4.087], [4.496, 5.743, 0.532], [6.058, 10.251, 1.082], [9.757, 7.192, 10.443], [5.995, 6.582, 6.176], [7.209, 7.494, 1.502], [5.062, 2.54, 6.962], [0.123, 1.865, 0.532], [0.318, 9.593, 1.765], [4.743, 4.23, 5.002], [2.625, 8.137, 10.053], [0.098, 4.851, 8.401], [8.648, 4.439, 6.384], [7.659, 2.192, 5.099]]}}, "structure_relaxed_by_dft": {"cubic_cell_side_angstrom": 10.525, "positions_angstrom": {"Ga": [[6.087, 9.659, 6.791], [8.431, 1.344, 2.191], [3.088, 8.48, 7.059], [9.454, 7.083, 3.084]], "Mg": [[6.534, 4.871, 8.442], [1.032, 6.582, 5.784], [2.509, 0.797, 6.435], [8.566, 9.97, 9.905], [10.142, 4.278, 3.357], [1.588, 6.58, 2.481], [4.479, 6.404, 3.442], [2.938, 0.546, 1.271], [7.13, 4.716, 3.295]], "O": [[6.549, 4.01, 1.425], [2.416, 5.333, 6.261], [6.611, 1.344, 0.065], [10.31, 6.4, 7.262], [4.862, 8.208, 6.553], [8.05, 8.209, 3.119], [3.524, 4.724, 3.631], [6.432, 10.3, 5.114], [5.06, 4.817, 6.877], [0.771, 9.951, 3.609], [9.893, 8.672, 9.085], [0.788, 1.554, 9.253], [10.241, 5.262, 10.215], [5.409, 6.86, 1.79], [6.733, 0.791, 2.598], [3.716, 1.455, 10.237], [1.534, 1.758, 1.843], [0.008, 7.637, 1.637], [3.069, 2.521, 7.065], [4.404, 10.062, 2.238], [3.046, 7.665, 3.225], [1.119, 4.671, 2.041], [3.507, 0.218, 4.893], [7.263, 2.871, 6.901], [5.609, 0.646, 7.795], [2.605, 7.233, 8.313], [5.57, 2.449, 4.913], [2.672, 6.654, 0.73], [3.593, 4.028, 0.799], [10.324, 3.556, 6.979], [7.823, 6.443, 10.349], [8.085, 3.757, 9.271], [2.11, 4.386, 8.968], [8.477, 3.884, 4.482], [0.591, 0.801, 6.168], [0.208, 6.243, 4.07], [9.252, 2.934, 1.562], [9.439, 0.26, 1.02], [7.167, 8.983, 0.253], [9.051, 8.716, 5.797], [4.483, 8.882, 10.137], [1.792, 8.391, 5.778], [8.93, 1.035, 4.016], [8.661, 5.526, 2.346], [5.979, 5.762, 4.446], [1.166, 3.066, 4.219], [4.214, 2.088, 2.407], [2.7, 10.068, 7.962], [5.465, 3.222, 9.047], [7.145, 8.68, 7.991], [7.616, 6.036, 7.131], [5.081, 6.063, 9.211], [1.761, 9.672, 0.38], [8.676, 0.777, 8.487]], "Sn": [[2.535, 3.356, 2.603], [5.152, 2.748, 0.559], [3.478, 5.45, 7.958], [7.158, 2.001, 8.731], [8.844, 7.689, 7.489], [8.41, 4.572, 0.532], [5.084, 0.8, 3.808]], "Zn": [[1.646, 5.032, 0.222], [0.202, 9.542, 5.549], [0.99, 10.116, 9.145], [8.093, 9.708, 4.292], [4.044, 8.272, 1.59], [0.408, 1.299, 4.13], [6.084, 7.827, 9.519], [4.309, 10.52, 9.127], [1.61, 3.579, 6.048], [10.125, 1.714, 7.599], [2.544, 2.454, 9.008], [2.574, 9.257, 4.08], [4.49, 5.733, 0.531], [6.026, 10.225, 1.073], [9.763, 7.18, 10.416], [5.987, 6.571, 6.168], [7.204, 7.486, 1.5], [5.05, 2.528, 6.946], [0.121, 1.877, 0.527], [0.308, 9.575, 1.761], [4.729, 4.228, 4.997], [2.595, 8.117, 10.026], [0.099, 4.823, 8.385], [8.626, 4.433, 6.354], [7.643, 2.179, 5.087]]}}, "run_times": ["r²SCAN response to a field in our DFT code, 4 runs (97 to 101 atoms): 25 to 33 s each on one H100."]}